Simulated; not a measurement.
{"subject": "Segregation of H to the coincidence interface of Ir(111) with N-terminated WC-type TaN(0001)", "series": ["Guests at the coincidence interface of Ir(111) with N-terminated WC-type TaN(0001), in which the guest changes", "H at the interfaces of Ir (fcc), in which the other material or the faces that meet changes"], "method": "Plane-wave PAW r²SCAN, at a cutoff of 570 eV, with no spin–orbit coupling, zero-point energy or entropy. The periodic cell has 184 sites and one guest for every 1.02 nm² of the interface, 10.9 Å from its images. Its size is fixed, and its second interface, whose atoms are held, is 12.8 Å away across the Ir. The learned potential PET-MAD proposed forms at the interface from 106 starts, and from more in a second search. r²SCAN relaxed 7 of those forms, mostly the likeliest to be lowest. The perfect crystal, in a cell of 108 sites, was searched likewise. The starts had the guest both on sites and in holes, and an atom that it replaces goes to the perfect crystal. A guest beside a vacancy wasn't tried, and a large one may lie lower there. Nor was it tried on the sites of the TaN or inside that, where it may lie lower. Relaxations ran to 0.015 eV/Å, looser than the program's default, on 4 k-points with a Gaussian smearing of 0.25 eV. Each energy is a single point on 25 k-points, at a smearing of 0.15 eV, with a search for lower electronic states, extrapolated to no smearing. In those the program solves a few k-points and interpolates to the rest, which isn't its default, and the search's trials take a coarser mesh. The other cells' meshes are about as dense. The other methods are such single points on r²SCAN's lowest structures, scaled to their own volume of Ir: PBEsol (480 eV, lengths × 0.9959) and RPBE (480 eV, lengths × 1.011). Neighbours are an element's atoms up to 1.25 times as far as its nearest. A segregation energy is a form's energy less that of the guest's lowest form in the perfect crystal, so a negative one means that the interface binds it. Whether the guest would dissolve or precipitate isn't tested.", "known_errors": "In our tests on 6 cases at interfaces, twice the area moved the lowest segregation energy by 0.04 eV on average (8% of the mean size, and at most 0.11 eV), and the change in the work of separation by 0.07 eV on average (8% of the mean size, and at most 0.18 eV). Harder searches on other potentials found a form over 0.05 eV lower, in the bulk or at the interface, in none of 20 random cases, and on the faces in 4 of 20. None of those tests had a compound wire or SiO2. ", "lab_check": "Too few measurements could be compared to pass or fail our segregation energies at interfaces. Against the only one, a loosely measured enthalpy at Al's interface with Al₂O₃, r²SCAN bound the guest too weakly, by 57% of the measured size.", "clean_interface": {"method": "r²SCAN", "surface_cells_of_wire_and_partner": [16, 13], "angle_between_their_shortest_lattice_vectors_deg": 13.9, "wire_strain_percent": 0, "partner_principal_strains_percent": [2.7, 2.7], "wire_thickness_A": 12.8, "partner_thickness_A": 10.0, "wire_atoms_in_a_full_layer": 16, "wire_atoms_added_at_the_interface": -3, "wires_outer_layers": [{"atoms": 13, "spacing_from_the_partners_first_layer_A": 1.84}], "pairs_across_the_interface": {"Ir-N": {"shortest_A": 1.97, "within_2.54_A": {"pairs_per_nm2": 12.7, "mean_A": 1.99}}, "Ir-Ta": {"shortest_A": 3.02, "within_3.73_A": {"pairs_per_nm2": 28.3, "mean_A": 3.42}}}, "work_of_separation_J_m2": 2.95, "parted_face": "The faces keep the interface's own arrangement or number of atoms, so they aren't both perfect.", "work_of_adhesion_against_a_perfect_face_J_m2": 2.29, "work_of_parting_one_layer_within_the_wire_J_m2": 4.73, "found_by": "learned potentials' searches over translations and the number of the wire's atoms, with the lowest forms relaxed in r²SCAN. The orientation and termination were chosen, and the interface was kept sharp."}, "in_the_perfect_crystal": [{"form": "interstitial", "r²SCAN": {"nearest_site_of_the_clean_cell_A": 1.92, "guest_to_neighbours_A": {"Ir": [1.96, 1.96, 1.97, 1.97, 1.97, 1.97]}, "guest_Voronoi_volume_A3": 7.6, "largest_move_of_the_host_A": 0.05, "guest_Bader_charge_e": -0.02}}, {"form": "interstitial", "r²SCAN": {"nearest_site_of_the_clean_cell_A": 1.66, "guest_to_neighbours_A": {"Ir": [1.77, 1.77, 1.77, 1.77]}, "guest_Voronoi_volume_A3": 8.7, "largest_move_of_the_host_A": 0.1, "guest_Bader_charge_e": -0.19, "above_the_lowest_eV": 0.16}}], "at_the_interface": [{"form": "in place of Ir, on the plane (the roomiest site)", "such_places_per_nm2": 0.98, "r²SCAN": {"site_without_the_guest": {"neighbours": "1 N at a mean 2.02 Å and 6 Ir at a mean 2.71 Å", "Voronoi_volume_A3": 15.9}, "guest_off_that_site_A": 1.37, "guest_to_neighbours_A": {"N": [1.02]}, "guest_Voronoi_volume_A3": 18.2, "largest_move_of_the_host_A": 0.11, "guest_Bader_charge_e": 0.4, "segregation_energy_eV": -1.48}}, {"form": "interstitial, 1.4 Å from the plane", "such_places_per_nm2": 0.98, "r²SCAN": {"nearest_site_of_the_clean_cell_A": 1.59, "guest_to_neighbours_A": {"Ir": [1.68, 1.75]}, "guest_Voronoi_volume_A3": 14.7, "largest_move_of_the_host_A": 0.15, "guest_Bader_charge_e": -0.07, "segregation_energy_eV": -1.24}}, {"form": "interstitial, 1.0 Å from the plane", "such_places_per_nm2": 0.98, "r²SCAN": {"nearest_site_of_the_clean_cell_A": 1.65, "guest_to_neighbours_A": {"Ir": [1.66, 1.84]}, "guest_Voronoi_volume_A3": 12.3, "largest_move_of_the_host_A": 0.05, "guest_Bader_charge_e": -0.03, "segregation_energy_eV": -1.09}}, {"form": "interstitial, 2.1 Å from the plane", "such_places_per_nm2": 0.98, "r²SCAN": {"nearest_site_of_the_clean_cell_A": 1.78, "guest_to_neighbours_A": {"Ir": [1.81, 1.82, 1.92]}, "guest_Voronoi_volume_A3": 12.8, "largest_move_of_the_host_A": 0.06, "guest_Bader_charge_e": -0.08, "segregation_energy_eV": -0.97}}, {"form": "interstitial, 1.0 Å from the plane", "such_places_per_nm2": 0.98, "r²SCAN": {"nearest_site_of_the_clean_cell_A": 1.68, "guest_to_neighbours_A": {"Ir": [1.59]}, "guest_Voronoi_volume_A3": 14.3, "largest_move_of_the_host_A": 0.1, "guest_Bader_charge_e": -0.01, "segregation_energy_eV": -0.93}}, {"form": "in place of Ir, on the plane", "such_places_per_nm2": 0.98, "r²SCAN": {"site_without_the_guest": {"neighbours": "1 N at a mean 1.97 Å and 7 Ir at a mean 2.69 Å", "Voronoi_volume_A3": 15.5}, "guest_off_that_site_A": 1.03, "guest_to_neighbours_A": {"N": [1.02]}, "guest_Voronoi_volume_A3": 15.7, "largest_move_of_the_host_A": 0.12, "guest_Bader_charge_e": 0.42, "segregation_energy_eV": -0.88}}], "lowest_form": {"segregation_energy_eV": {"r²SCAN": -1.48, "PBEsol": -1.22, "RPBE": -1.6}, "agreement": "The methods agree on the sign. In r²SCAN, PBEsol and RPBE the interface binds the guest. They span 0.38 eV, or 24% of the largest."}, "cohesion": {"method": "The cell is parted between its two materials by 13 Å of vacuum, with a dipole correction, and relaxed. The change in the work of separation is the guest's energy on the faces less that in its lowest form at the interface (Rice and Wang's measure), so a positive one strengthens it and a negative one embrittles it. This is ideal brittle parting, with no plasticity, and it matters only as far as the guest gathers there. r²SCAN relaxed 4 of the potential's forms on the faces. Some places that would also draw an added Ir atom out of the perfect crystal aren't counted for an added guest. The two materials stay joined at the cell's second interface.", "lab_check": "This sort missed its lab check, of the sign of a guest's effect on adhesion. With the guest in the lowest form that counted on either face, r²SCAN (in some cases r²SCAN+rVV10) had the right sign in 12 of 13 cases where it lowers a measured adhesion, and in 6 of 11 where it raises one (3 of 11 before we found values on oxides' faces unsound, and stopped counting them). With the guest kept on the wire's face those were 9 of 13 and 9 of 11. Most of the measurements are loose, and a bare face can be far more reactive than a real one.", "doubts": ["Some of these results are doubtful; see the notes after them."], "with_the_guest_on_the_face_of_the_wire": {"form": "added, 0.9 Å beyond the outermost plane of the face of Ir", "r²SCAN": {"guest_to_neighbours_A": {"Ir": [1.78, 1.8]}, "largest_move_of_the_host_A": 0.04, "guest_Bader_charge_e": -0.18, "change_in_work_function_eV": 0.05, "segregation_energy_eV": -1.86}, "change_in_work_of_separation_eV_per_guest": {"r²SCAN": -0.38, "PBEsol": -0.5, "RPBE": -0.08}, "at_this_coverage": {"r²SCAN": {"J_m2": -0.06, "percent_of_the_clean_work": -2.0}}, "agreement": "The methods agree on the sign. In r²SCAN, PBEsol and RPBE it lowers the work of this parting, which isn't the easiest. They span 0.42 eV, or 84% of the largest."}, "with_the_guest_on_the_face_of_the_other_material": {"form": "added, 1.1 Å beyond the outermost plane of the face of TaN", "r²SCAN": {"guest_to_neighbours_A": {"N": [1.02]}, "largest_move_of_the_host_A": 0.1, "guest_Bader_charge_e": 0.43, "change_in_work_function_eV": -0.27, "segregation_energy_eV": -2.34}, "change_in_work_of_separation_eV_per_guest": {"r²SCAN": -0.86, "PBEsol": -0.84, "RPBE": -0.53}, "at_this_coverage": {"r²SCAN": {"J_m2": -0.13, "percent_of_the_clean_work": -4.6}}, "agreement": "The methods agree on the sign. In r²SCAN, PBEsol and RPBE it lowers the work of separation of the interface. They span 0.33 eV, or 38% of the largest."}, "notes_on_the_results": {"doubts": ["So its faces are metastable, and the value of a guest that disturbs them is unsure by up to about 0.5 eV."]}}, "structure": {"about": "The lowest form at the interface, relaxed in r²SCAN, in Å, from the guest outwards. The interface is normal to z.", "cell": [[10.875, 0.0, 0.0], [-5.437, 9.418, 0.0], [-0.442, 0.39, 22.833]], "atoms": "H 0.00 0.00 0.00; N 0.00 -0.01 1.02; Ta 1.23 1.21 2.20; Ta -1.68 0.44 2.20; Ta 0.44 -1.69 2.19; Ir 0.05 0.06 -3.00; N 2.88 0.79 1.05; N -2.14 2.09 1.06; N -0.75 -2.92 1.06; N 0.86 2.91 1.01; N -2.95 -0.72 1.01; N 2.10 -2.21 1.02; Ir -0.17 -3.15 -0.81; Ir -2.63 1.80 -0.82; Ir 2.91 1.46 -0.80; N -0.01 -0.02 3.66; Ir -2.61 0.10 -2.90; Ir 1.34 -2.28 -2.90; Ir -1.35 -2.27 -2.93; Ir 1.42 2.33 -2.89; Ir -3.86 -0.67 -0.75; Ir -1.26 2.42 -2.92; Ir 2.76 0.00 -2.92; Ir 2.59 -2.99 -0.75; Ir 1.37 3.75 -0.72; Ta -0.85 3.35 2.17; Ta 3.33 -0.96 2.16; Ta -2.50 -2.43 2.17; Ir -2.92 -3.19 -0.77; Ir -1.29 4.19 -0.78; Ir 4.31 -0.91 -0.78; N 0.81 2.88 3.68; N 2.09 -2.19 3.67; N 2.91 0.71 3.69; N -2.94 -0.77 3.66; N -2.10 2.15 3.69; N -0.84 -2.93 3.69; Ta 4.15 1.92 2.25; Ta 2.08 4.11 2.20; Ta -3.76 2.62 2.24; Ta -4.62 -0.28 2.18; Ta 2.53 -3.88 2.19; Ta -0.41 -4.59 2.25; N 4.99 -1.48 1.00; Ta -1.68 0.45 5.07; Ta 1.24 1.18 5.09; Ta 0.40 -1.72 5.08; Ir 0.05 -1.51 -5.17; Ir -1.30 0.85 -5.17; N -5.07 1.47 1.13; Ir 1.41 0.84 -5.16; Ir -4.04 -2.29 -2.94; Ir 0.00 -4.66 -2.98; Ir 4.11 -2.33 -2.94; Ir -4.01 2.43 -2.99; Ir -5.31 1.60 -0.84; Ir -4.08 4.04 -0.83; Ir -2.67 -1.50 -5.15; Ir 2.76 -1.52 -5.15; Ir 0.07 3.20 -5.15; N -4.17 4.28 1.13; Ir -5.37 0.02 -2.96; Ta 3.33 -0.99 5.07; Ta -0.85 3.36 5.08; N 4.21 -4.37 1.01; Ir 2.78 -4.63 -2.96; Ir -2.71 -4.67 -2.95; Ta -2.52 -2.45 5.07; N 5.00 -1.47 3.66; N -5.04 1.42 3.71; N -0.02 -0.03 6.49; Ir -1.31 -3.86 -5.17; Ir 1.41 -3.86 -5.16; Ir -4.01 0.84 -5.17; Ir -2.65 3.21 -5.17; Ta 5.44 -3.15 2.18; Ir 2.77 3.19 -5.16; Ir 4.14 0.83 -5.18; Ta 2.07 4.08 5.10; Ta -4.62 -0.27 5.06; Ta 4.16 1.91 5.11; Ta -3.77 2.63 5.10; Ta 2.50 -3.89 5.08; Ta -0.43 -4.61 5.11; N 4.17 -4.37 3.67; N -4.19 4.33 3.72; N -2.94 -0.76 6.45; N -2.09 2.15 6.48; N 2.06 -2.19 6.47; N 2.89 0.70 6.50; N 0.81 2.87 6.52; N -0.86 -2.94 6.49; Ir -1.31 -0.70 -7.38; Ir 1.43 -0.73 -7.38; Ir 0.07 1.65 -7.38; Ir 4.14 -3.86 -5.16; Ir 5.49 -1.52 -5.16; Ir -6.73 2.37 -2.99; Ir 5.51 -4.66 -2.93; Ir -6.81 3.89 -0.82; Ir 0.06 -3.05 -7.38; Ir -2.65 1.64 -7.39; N -7.06 3.65 1.13; N 7.10 -3.61 1.00; Ir 2.78 1.62 -7.39; Ta 5.42 -3.17 5.06; Ir -5.38 3.20 -5.19; Ta -1.68 0.41 7.95; Ta 0.38 -1.76 7.97; Ta 1.22 1.18 8.01; N 4.99 -1.47 6.45; N -5.03 1.42 6.48; Ir -2.66 -3.06 -7.40; Ir -4.02 -0.72 -7.40; Ir 2.79 -3.09 -7.40; Ir -1.28 3.99 -7.40; Ir 4.14 -0.74 -7.40; Ir 1.43 3.99 -7.40; Ta 3.31 -0.97 7.95; Ta -2.55 -2.49 7.94; Ta -0.87 3.37 7.98; N 7.10 -3.65 3.67; N -7.13 3.61 3.72; N 4.16 -4.37 6.48; N -4.19 4.32 6.49; N -0.06 -0.13 9.13; Ta -4.62 -0.28 7.91; Ta -3.75 2.62 7.96; Ta 2.47 -3.88 7.96; Ta 2.06 4.05 8.00; Ta 4.19 1.92 7.99; Ir -5.39 1.62 -7.38; Ir -4.01 4.00 -7.37; Ir 6.85 -3.86 -5.16; N -2.07 2.04 9.09; N -2.98 -0.82 9.05; N 2.07 -2.12 9.13; Ir 0.05 0.10 -9.61; N 2.96 0.74 9.12; N -0.98 -3.02 9.13; N 0.74 2.91 9.19; Ir 5.51 -3.08 -7.40; Ir -1.28 -2.23 -9.60; Ir 1.43 -2.27 -9.58; Ir -2.67 0.10 -9.62; Ir 1.44 2.43 -9.60; Ir 2.78 0.04 -9.62; Ir -1.31 2.44 -9.64; Ta 5.39 -3.16 7.93; N 7.09 -3.67 6.47; N -7.12 3.59 6.53; N -4.92 1.37 9.08; N 5.00 -1.41 9.05; Ir 0.06 -4.62 -9.56; Ir -3.99 -2.27 -9.63; Ir -4.06 2.42 -9.59; Ir 4.16 -2.32 -9.62; Ir -6.74 4.00 -7.37; N 4.12 -4.25 9.12; N -4.07 4.26 9.17; Ir -2.62 -4.61 -9.60; Ta -5.85 4.77 8.00; Ir 2.80 -4.66 -9.57; Ir -0.33 -0.96 10.96; Ir 5.48 0.05 -9.62; Ir -1.81 1.39 10.98; Ir 0.99 1.27 11.10; Ir 2.36 -1.26 10.99; Ir -0.25 3.58 10.92; Ir -3.07 -1.03 11.04; Ir 3.62 1.15 10.97; Ir -1.62 -3.32 11.06; Ir 1.00 -3.45 11.18; Ir 2.40 3.60 11.05; Ir -6.73 2.41 -9.60; Ir -4.55 1.27 11.05; N 6.99 -3.64 9.08; Ir 5.55 -4.66 -9.63; Ir -3.26 3.65 11.04; N -7.09 3.59 9.23; Ir 3.79 -3.60 11.03; Ir 5.07 -1.17 11.04; Ir -5.91 3.64 11.02; Ir 6.55 -3.46 11.03"}, "run_times": ["relaxations with the learned potential PET-MAD, which propose the guest's sites, 4 runs (108 to 184 atoms): 157 to 1,237 s each on 16 vCPUs (AMD EPYC).", "r²SCAN relaxation, 4 runs (108 to 109 atoms): 135 to 342 s each on 8 vCPUs (AMD EPYC).", "r²SCAN single point, with a search for lower electronic states, in the DFT code, 2 runs (108 to 184 atoms): 302 to 2,408 s each on 16 vCPUs (AMD EPYC).", "r²SCAN single point, with a search for lower electronic states, in the DFT code, 4 runs (109 to 184 atoms): 42 to 168 s each on one H100.", "PBEsol stresses of the perfect crystal, for its lattice, in the DFT code (1 atoms): 5 s on 16 vCPUs (AMD EPYC).", "PBEsol single point, with a search for lower electronic states, in the DFT code, 6 runs (108 to 185 atoms): 21 to 55 s each on one H200.", "RPBE stresses of the perfect crystal, for its lattice, in the DFT code (1 atoms): 5 s on 16 vCPUs (AMD EPYC).", "RPBE single point, with a search for lower electronic states, in the DFT code, 3 runs (109 to 184 atoms): 26 to 79 s each on one H100.", "RPBE single point, with a search for lower electronic states, in the DFT code, 5 runs (108 to 185 atoms): 22 to 59 s each on one H200.", "r²SCAN relaxation, 9 runs (184 to 185 atoms): 340 to 859 s each on 16 vCPUs (AMD EPYC, Intel Xeon).", "r²SCAN relaxation, 4 runs (184 to 185 atoms): 18 to 39 s each on one H100.", "r²SCAN single point, with a search for lower electronic states, in the DFT code, 8 runs (184 to 185 atoms): 62 to 390 s each on one H200.", "PBEsol single point, with a search for lower electronic states, in the DFT code, 2 runs (184 atoms): 44 to 63 s each on one H100.", "r²SCAN relaxation, 2 runs (184 atoms): 28 to 30 s each on one H200."]}